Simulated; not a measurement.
{"formula": "RbAlF4", "space_group": "Pmmn", "property": "refractive index and optical absorption", "method": {"name": "r²SCAN by independent particles, moved to HSE06's gap, without excitons, local fields, phonons or spin–orbit coupling", "program": "dft", "known_error": "In our tests on 54 crystals with direct gaps over 1.2 eV, it missed the refractive index measured below the gap by 3% on average, while Abbe numbers were about a quarter too high, and absorption near the edge was often only half the measured."}, "notes": ["The onsets rest on HSE06's gap, which is too narrow in such halides, and leave out excitons, which lower a real edge and so take back part of that error. In our tests on five, that gap lay from 1.5 eV under the measured edge of absorption to 0.3 above it.", "The remaining notes are on the crystal's structure and ground state.", "The gap of a halide in r²SCAN is typically 25 to 35% too narrow, by our tests."], "values": {"refractive_index_at_long_wavelengths": 1.42, "electronic_permittivity": 2.0, "refractive_index_at_589_nm": 1.42, "birefringence_at_long_wavelengths": 0.006, "birefringence_at_589_nm": 0.006, "abbe_number": 130, "onset_of_direct_absorption_at_1_per_μm_eV": 9.96, "onset_above_band_gap_eV": 0.38, "onset_of_direct_absorption_at_10_per_μm_eV": 10.79, "direct_absorption_at_589_nm_per_μm": 0, "efficiency_of_an_ideal_solar_cell_0.5_μm_thick_by_direct_absorption_percent": 0.0}, "structure": {"origin_choice": 2, "cell": {"a": 7.226, "b": 7.237, "c": 6.257}, "sites": [["Rb", "2a", 0.25, 0.25, 0.4868], ["Rb", "2b", 0.25, 0.75, 0.4623], ["Al", "4c", 0, 0, 0], ["F", "4e", 0.25, 0.0404, 0.032], ["F", "4f", 0.5391, 0.25, -0.0232], ["F", "8g", 0.0239, -0.0125, 0.7205]], "relaxed_in": "r²SCAN", "starting_structure": "a measured one from the Crystallography Open Database"}, "ground_state": {"method": "r²SCAN", "program": "dft", "energy_above_hull_meV_per_atom": 0, "magnetic_order": "none"}, "notes_on_the_results": {"notes": ["Every transition is moved up by 1.34 eV, which makes the least direct gap 9.62 eV, as in HSE06. The band gap in HSE06 is 9.58 eV, and without phonons nothing is absorbed between the two.", "The transition across r²SCAN's least direct gap, at Γ, is forbidden or nearly so: its Kane energy 2|p|²/m is under 0.01 eV. The first transition at that point whose mean Kane energy is 1 eV or more lies 0.31 eV higher.", "Direct absorption that is under 1 per μm, but can still matter in a thick piece, begins at the least direct gap of 9.62 eV.", "Some polarisation reaches 1 per μm at 9.92 eV, and at 10.21 eV all of them do, a spread of 0.29 eV. By axis, it is first reached at 9.92 eV along a, 9.96 eV along b and 10.21 eV along c.", "Up to 17 eV, the mean ε₂, smoothed by 0.1 eV, has peaks of 1.4 at 13.7 eV and 1.3 at 16.2 eV."]}, "run_times": {"this_property": ["HSE06 single point with band energies (24 atoms, 3×3×3 k-mesh, bands at 7 k-points): 20 s on 16 vCPUs (AMD EPYC).", "r²SCAN single point with independent-particle optics (24 atoms, 54 k-points, 166 bands, k·p interpolation between the k-points): 96 s on 4 vCPUs (AMD EPYC).", "r²SCAN single point with independent-particle optics (24 atoms, 54 k-points, 1 k-point for the optics, 58 empty bands): 20 s on 4 vCPUs (AMD EPYC).", "Together these used 13 vCPU-minutes."]}}